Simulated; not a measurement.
{"formula": "Ca2InBiN", "space_group": "P4/mmm", "property": "optical response and colour of a metal", "method": {"name": "r²SCAN", "program": "dft", "known_error": "In our tests on 21 metals, its reflectance near 633 nm missed the measured one by 4 percentage points in the median, but by 19 to 28 in copper, TiN and AuAl₂, and in an earlier test by 38 in VN."}, "notes": ["The spectrum is that of independent particles, without local fields or spin–orbit coupling. The free electrons' damping isn't calculated, but taken as 0.1 eV. The transitions between bands are smeared by 0.1 eV, and their lifetimes, which would smooth peaks and dips, are left out.", "A reflectance is a flat surface's at normal incidence, and the colour is that of its mirror reflection in daylight. They and ε are means over polarisations. The film is free-standing and has that mean ε, and the sunlight is AM1.5G. The sphere is far smaller than the wavelength, and a value for a range is a mean over photon energy.", "The lowest plasmon is taken as the first energy at which ε₁ rises through zero with an ε₂ under 2, or under 5 if that zero is sharp. The strongest peak of energy loss can lie far higher."], "values": {"unscreened_plasma_energy_of_free_electrons_eV": 3.6, "least_unscreened_plasma_energy_over_polarisations_eV": 2.89, "polarisation_of_plasmon_and_onset": "along c", "lowest_plasmon_eV": 1.18, "interband_onset_eV": 1.24, "width_of_clear_window_above_plasmon_eV": 0.06, "reflectance_percent": {"450 nm": 56, "550 nm": 51, "633 nm": 51, "650 nm": 50}, "permittivity_at_633_nm": {"ε1": 10, "ε2": 24}, "interband_ε2": {"0.5 eV": 1.0, "0.75 eV": 3.1, "1 eV": 6.0, "1.25 eV": 13, "1.5 eV": 10, "2 eV": 23, "3 eV": 11, "5 eV": 8.2}, "colour_CIELAB": {"L*": 77, "a*": 0, "b*": -3, "C*": 3}, "sunlight_absorbed_by_an_opaque_piece_percent": 52, "daylight_through_a_10_nm_film_percent": 21, "width_of_hyperbolic_range_eV": 0.44, "absorption_of_a_small_sphere_in_water_um2_per_um3": {"400 to 700 nm": 14, "700 to 1350 nm": 6.0}, "mean_interband_ε2_from_800_to_2500_nm": 7.1}, "structure": {"cell": {"a": 4.934, "c": 4.683}, "sites": [["Ca", "2e", 0, 0.5, 0.5], ["In", "1a", 0, 0, 0], ["Bi", "1c", 0.5, 0.5, 0], ["N", "1b", 0, 0, 0.5]], "relaxed_in": "r²SCAN", "starting_structure": "a calculated one from the Alexandria database"}, "ground_state": {"method": "r²SCAN", "program": "dft", "energy_above_hull_meV_per_atom": 90, "magnetic_order": "none"}, "notes_on_the_results": {"notes": ["The free electrons' plasma energy is 3.60 eV (2.9 across c and 4.7 along c). The plasmon is given for light polarised along c, where the crystal conducts best. With the transitions between bands, the lowest plasmon lies at 1.18 eV, where that polarisation's ε₁ rises through zero and ε₂, with the free electrons' part, is 2.0. With such a loss a zero counts only if its width is under a fifth of its energy, and this one's width is 0.12 eV, which depends on the assumed damping. By axis, the lowest plasmons are: none under 8 eV (a zero at 0.58 eV is too damped) across c and 1.18 eV along c.", "Up to 8 eV, the mean ε₂ of the transitions between bands has local peaks of 14 at 1.4 eV and 23 at 2.0 eV. For light polarised along c, the ε₂ of the transitions between bands first reaches 1 at 1.24 eV. It stays under 1 from the plasmon up to 1.24 eV, which is a clear window of 0.06 eV, less than the transitions are smeared by.", "At 633 nm, by axis, ε is 9.0 + 30i across c and 12 + 12i along c. Depending on the polarisation, it reflects 56% across c and 40% along c, a contrast of 16 points.", "Between 0.5 and 5 eV, a small sphere of it in water absorbs with its most prominent peak at 1.09 eV, where its cross-section for each volume is 21 μm² per μm³ and ε is −3.4 + 2.0i for the polarisation that absorbs most. By 5 eV that cross-section has risen further, to 66. The sphere's plasmon needs ε₁ near −3.5 and a small ε₂.", "From 0.68 eV to 1.12 eV the crystal is hyperbolic: ε₁ is negative for one polarisation and positive for another, and in both larger in size than ε₂. The loss matters least at 0.92 eV, where ε is 16 + 8.2i across c and −12 + 2.9i along c. Its lower end is set by the positive ε₁, and just beyond it ε is 6.0 + 6.4i across c. Its upper end is set by the negative ε₁, and just beyond it ε is −1.8 + 2.0i along c."]}, "run_times": {"this_property": ["r²SCAN single point with independent-particle optics (5 atoms, 500 k-points, 70 bands, k·p interpolation between the k-points): 37 s on 4 vCPUs (AMD EPYC)."]}}